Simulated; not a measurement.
{"material": "ZnS with Ca on 16.7% of the cation sites, stress-free", "series": ["Wurtzites with 8 Ca on cation sites, in a cell of 48 formula units, stress-free: the host changes", "ZnS with 8 X on cation sites, in a cell of 48 formula units, stress-free: the element X changes", "ZnS with n Ca on cation sites, in a cell of 48 formula units, stress-free: the number n changes"], "method": "Plane-wave PAW DFT in our DFT code, with static nuclei, in a neutral periodic cell of 48 formula units, Zn40Ca8S48. Structures were searched with the learned potential PET-MAD, which also proposed the steps, and relaxed on r²SCAN+rVV10's forces at the k-point (¼, ¼, ¼). Values in r²SCAN, PBEsol and LDA are each relaxed again in that functional, on its own lattice, and HSE06's are single points on the r²SCAN+rVV10 structures. Energies, gaps and charges are taken on four k-points that include Γ, after a search for lower electronic states, which also tries spin in the main method, and in the others if the gap is narrow. A gap is between the last filled and the first empty level there, a defect's included. The smooth cutoff is centred at 570 eV, or 510 eV in HSE06. The cell's size and c/a are free, and it keeps its hexagonal shape. The cations are in one fixed quasi-random arrangement. Coordinations are Hoppe's effective ones, with their weighted bond lengths. The dopants' and vacancies' sites aren't searched again in the reversed state, so it can differ in energy. Uniform reversal is a climbing elastic band on which the columns of atoms along c are held in step. The atoms are otherwise free. A barrier is its top over the starting state. That top wasn't tested for a second unstable direction, so a lower way may lie beside it. The polarisation is half the charge that a reversal moves along c, by Berry phases. Those phases, and the images' and the reversed state's energies, are at (¼, ¼, ¼). The steepest slope is the field along c at which the band's own path would run downhill throughout. Nothing is relaxed in a field, so it only estimates the intrinsic coercive field. Real films switch by nuclei and moving walls, at lower fields. The free path holds no atoms, and its barrier depends on the cell's size. It was searched with PET-MAD, on which its way between the saddles rests. The other methods have only the saddle that is highest in the main one.", "known_errors": ["The checks against measurements give mean differences, for r²SCAN+rVV10 unless another method is named. Our marks were set beforehand. A value's is in brackets, and changes between compositions or stresses have to be within 50% of their size, with 80% going the right way.", "The polarisation, against the remanent one of AlScN, AlBN, AlYN, AlGdN, GaScN and ZnMgO films: 7% off on 15 values (mark 10%); the changes are 37% off; 6 of 6 go the right way. This met our marks.", "The steepest slope of a uniform reversal's energy against its polarisation, in stress-free cells, against alloy films' coercive fields: 4.0 times as large on 9 values (mark 50%). This missed our marks. In clamped AlScN it's 6 times. Films switch by nuclei and moving walls.", "That slope's relative changes, against those of coercive fields: the changes are 39% off; 12 of 14 go the right way. This met our marks.", "Barriers have no measured values. Other dopants weren't checked, nor the effects of vacancies.", "VASP's r²SCAN+rVV10 differs by 1% on 6 barriers (of 228 meV per formula unit on average).", "In undoped crystals, on 24 barriers (of 409 meV per formula unit on average), the differences from the RPA are 3% for r²SCAN+rVV10, 4% for r²SCAN, 8% for PBEsol, 4% for LDA and 2% for HSE06.", "The free path is searched twice, the second time harder, and the lower sound one is kept. ", "Our DFT code warns that the Berry phases' mesh is coarse, but 2×2×4 k-points changed 7 polarisations by 0.2% at most.", "Another quasi-random arrangement of the dopants changed 12 uniform barriers by 4% on average, and 19 meV per formula unit at most."], "starting_state": {"r²SCAN+rVV10": {"a_A": 3.918, "c_A": 6.267, "c_over_a": 1.599, "mean_u": 0.3812, "least_and_most_buckling_of_a_column_A": [0.39, 0.84], "volume_per_cation_site_A3": 41.66, "by_element": {"Zn": {"coordination": 4.0, "bond_A": 2.341, "bader_charge_e": 0.97}, "Ca": {"coordination": 4.1, "bond_A": 2.669, "bader_charge_e": 1.51}, "S": {"coordination": 3.7, "bond_A": 2.364, "bader_charge_e": -1.06}}}, "gap_eV": {"r²SCAN+rVV10": 2.76, "HSE06": 3.46}}, "uniform_reversal": {"by the layered hexagonal structure": {"motion": "Each buckled layer flattens, and buckles the other way.", "barrier_meV_per_formula_unit": {"r²SCAN+rVV10": 238.6, "r²SCAN": 241.5, "PBEsol": 230.0, "LDA": 239.0, "HSE06": 235.6}, "polarisation_uC_per_cm2": {"r²SCAN+rVV10": 56.7, "r²SCAN": 56.9, "PBEsol": 57.6, "LDA": 58.3}, "steepest_slope_as_a_field_there_and_back_MV_per_cm": {"r²SCAN+rVV10": [24.7, 26.4], "r²SCAN": [24.1, 24.3], "PBEsol": [26.7, 27.3], "LDA": [29.1, 31.0]}, "reversed_state's_energy_meV_per_formula_unit": {"r²SCAN+rVV10": 0.9, "r²SCAN": 1.0, "PBEsol": 1.0, "LDA": 0.8}, "r²SCAN+rVV10": {"anions'_mean_travel_against_the_cations_A": 1.473, "effective_charge_of_an_anion_over_that_travel_e": -2.0, "images": {"charge_switched_uC_per_cm2": [0.0, 2.5, 6.4, 13.7, 26.3, 41.4, 57.3, 72.4, 86.6, 98.9, 106.7, 110.7, 113.4], "energy_meV_per_formula_unit": [0.0, 5.3, 27.7, 74.6, 146.7, 212.9, 238.7, 215.8, 155.9, 85.9, 35.8, 8.5, 0.9], "largest_force_left_eV_per_A": 0.06}}, "top": {"r²SCAN+rVV10": {"a_A": 4.069, "c_A": 5.746, "c_over_a": 1.412, "mean_u": 0.5002, "least_and_most_buckling_of_a_column_A": [-0.01, 0.02], "volume_per_cation_site_A3": 41.2, "by_element": {"Zn": {"coordination": 3.5, "bond_A": 2.332, "bader_charge_e": 1.0}, "Ca": {"coordination": 4.8, "bond_A": 2.693, "bader_charge_e": 1.5}, "S": {"coordination": 3.5, "bond_A": 2.368, "bader_charge_e": -1.08}}}, "gap_eV": {"r²SCAN+rVV10": 1.94, "HSE06": 2.63}}}}, "lowest_free_path_found": {"search": "PET-MAD relaxed 10 paths, towards 1 reversed state. The one that was kept, by its r²SCAN+rVV10 top, began as the route by the layered hexagonal structure, taken as a moving front. It has 16 high summits in PET-MAD, of which r²SCAN+rVV10 refined 3.", "barrier_meV_per_formula_unit": {"r²SCAN+rVV10": 61.2, "PBEsol": 57.7, "LDA": 62.2, "HSE06": 56.5}, "r²SCAN+rVV10": {"barrier_eV_per_cell": 2.94, "barrier_over_the_lowest_uniform_one": 0.26, "columns_at_the_top": {"under a fifth of the way": 9, "on their way": 2, "over four fifths of the way": 13}}, "top": {"r²SCAN+rVV10": {"a_A": 3.968, "c_A": 6.172, "c_over_a": 1.555, "mean_u": 0.5234, "least_and_most_buckling_of_a_column_A": [-0.79, 0.79], "volume_per_cation_site_A3": 42.08, "by_element": {"Zn": {"coordination": 3.9, "bond_A": 2.338, "bader_charge_e": 0.97}, "Ca": {"coordination": 4.4, "bond_A": 2.7, "bader_charge_e": 1.51}, "S": {"coordination": 3.7, "bond_A": 2.363, "bader_charge_e": -1.06}}}, "gap_eV": {"r²SCAN+rVV10": 2.55, "HSE06": 3.24}}}, "changes": {"from": "ZnS, stress-free", "the barrier to uniform reversal by the layered hexagonal structure, in meV per formula unit": {"r²SCAN+rVV10": -111.1, "r²SCAN": -107.4, "PBEsol": -111.2, "LDA": -122.6, "HSE06": -99.5, "methods_agree_on_the_sign": "yes"}, "the barrier on the lowest free path found, in meV per formula unit": {"r²SCAN+rVV10": -26.6, "PBEsol": -23.2, "LDA": -27.9, "HSE06": -17.2, "methods_agree_on_the_sign": "yes among these, but there is no value in r²SCAN"}, "the polarisation that reverses by the layered hexagonal structure, in μC/cm²": {"r²SCAN+rVV10": -7.5, "r²SCAN": -6.6, "PBEsol": -6.8, "LDA": -7.8, "methods_agree_on_the_sign": "yes"}}, "r²SCAN+rVV10_structure_at_the_top_by_the_layered_hexagonal_structure": {"cell_A": [[12.208, 0.0, 0.0], [0.0, 14.097, 0.0], [0.0, 0.0, 11.491]], "fractional_positions": {"Zn": "0.0078 0.0038 0.9635; 0.1649 0.2491 0.9533; 0.0012 0.1627 0.2153; 0.1655 0.4051 0.2437; 0.9852 0.9991 0.4759; 0.1497 0.2445 0.4851; 0.9878 0.1712 0.7245; 0.1522 0.4096 0.6970; 0.0095 0.4992 0.9850; 0.1661 0.7580 0.9635; 0.0139 0.6784 0.2081; 0.1614 0.9280 0.2357; 0.9898 0.5052 0.4573; 0.1582 0.7505 0.4724; 0.9961 0.6661 0.7340; 0.1561 0.9236 0.7028; 0.3237 0.0063 0.9677; 0.4895 0.2516 0.9461; 0.3261 0.1724 0.2418; 0.4961 0.3899 0.2250; 0.5144 0.2434 0.4994; 0.3234 0.1598 0.7012; 0.3277 0.4909 0.9647; 0.4949 0.7502 0.9874; 0.4951 0.9340 0.2141; 0.5085 0.7543 0.4537; 0.5063 0.9198 0.7236; 0.8383 0.2592 0.9880; 0.6628 0.1595 0.1949; 0.6774 0.9991 0.4716; 0.8292 0.2459 0.4492; 0.6784 0.1641 0.7449; 0.8404 0.4225 0.7247; 0.6650 0.5014 0.9845; 0.8410 0.7423 0.9831; 0.8407 0.9205 0.1961; 0.6755 0.5006 0.4601; 0.8383 0.7509 0.4556; 0.6829 0.6777 0.7253; 0.8387 0.9155 0.7419", "Ca": "0.3339 0.0037 0.4699; 0.5154 0.4103 0.7213; 0.3268 0.6574 0.2177; 0.3318 0.4874 0.4723; 0.3344 0.6716 0.7205; 0.6659 0.9993 0.9680; 0.8406 0.4172 0.2200; 0.6679 0.6708 0.2204", "S": "0.9993 0.0043 0.2175; 0.1599 0.2452 0.2162; 0.9912 0.1615 0.4760; 0.1361 0.4050 0.4679; 0.9945 0.0071 0.7230; 0.1596 0.2453 0.7231; 0.9959 0.1692 0.9650; 0.1662 0.4117 0.9729; 0.0262 0.5163 0.2191; 0.1618 0.7706 0.2057; 0.9995 0.6651 0.4761; 0.1437 0.9118 0.4706; 0.0014 0.5017 0.7233; 0.1479 0.7632 0.7309; 0.0047 0.6632 0.9668; 0.1671 0.9227 0.9684; 0.3276 0.0087 0.2248; 0.4986 0.2326 0.2236; 0.3300 0.1941 0.4739; 0.5275 0.4052 0.4792; 0.3290 0.9962 0.7121; 0.4998 0.2214 0.7220; 0.3292 0.1681 0.9696; 0.4962 0.4161 0.9643; 0.3354 0.4697 0.2268; 0.4923 0.7747 0.2172; 0.3331 0.6823 0.4691; 0.5214 0.9134 0.4771; 0.3161 0.4842 0.7104; 0.5238 0.7584 0.7244; 0.3313 0.6590 0.9699; 0.4754 0.9117 0.9608; 0.6690 0.9974 0.2126; 0.8313 0.2305 0.2222; 0.6710 0.1597 0.4705; 0.8337 0.4146 0.4656; 0.6760 0.0009 0.7267; 0.8293 0.2590 0.7158; 0.6667 0.1898 0.9706; 0.8393 0.4225 0.9776; 0.6410 0.4870 0.2089; 0.8551 0.7598 0.2262; 0.6705 0.6640 0.4658; 0.8314 0.9133 0.4666; 0.6909 0.5172 0.7358; 0.8418 0.7561 0.7133; 0.6682 0.6709 0.9777; 0.8550 0.9052 0.9723"}}, "notes_on_the_results": {"doubts": ["In r²SCAN no saddle was found near the free path's top, so it has no value there."]}, "run_times": ["one route's r²SCAN+rVV10 relaxations and elastic bands in our DFT code, with starts and steps from PET-MAD (96 atoms): 938 s on 8 vCPUs (AMD EPYC 9755).", "a search for paths with PET-MAD, and its r²SCAN+rVV10 saddles in our DFT code, 2 runs (96 atoms): 2,853 to 6,371 s each on 16 vCPUs (AMD EPYC 9755).", "r²SCAN+rVV10 single points in our DFT code, with a search for lower electronic states and Bader charges (96 atoms): 1,111 s on 8 vCPUs (AMD EPYC 9755).", "the phases, bands and saddle relaxed again in r²SCAN, in our DFT code, with steps from PET-MAD (96 atoms): 1,460 s on 8 vCPUs (AMD EPYC 9755).", "r²SCAN single points in our DFT code, with a search for lower electronic states (96 atoms): 151 s on 8 vCPUs (AMD EPYC 9755).", "the phases, bands and saddle relaxed again in PBEsol, in our DFT code, with steps from PET-MAD (96 atoms): 856 s on 8 vCPUs (AMD EPYC 9755).", "PBEsol single points in our DFT code, with a search for lower electronic states (96 atoms): 147 s on 8 vCPUs (AMD EPYC 9755).", "the phases, bands and saddle relaxed again in LDA, in our DFT code, with steps from PET-MAD (96 atoms): 957 s on 8 vCPUs (AMD EPYC 9755).", "LDA single points in our DFT code, with a search for lower electronic states (96 atoms): 173 s on 8 vCPUs (AMD EPYC 9755).", "HSE06 single points in our DFT code, with a search for lower electronic states (96 atoms): 48 s on one H100.", "r²SCAN+rVV10 single points in our DFT code, with a search for lower electronic states and Berry phases (96 atoms): 371 s on 8 vCPUs (AMD EPYC 9755).", "r²SCAN single points in our DFT code, with a search for lower electronic states and Berry phases (96 atoms): 442 s on 8 vCPUs (AMD EPYC 9755).", "PBEsol single points in our DFT code, with a search for lower electronic states and Berry phases (96 atoms): 300 s on 8 vCPUs (AMD EPYC 9755).", "LDA single points in our DFT code, with a search for lower electronic states and Berry phases (96 atoms): 243 s on 8 vCPUs (AMD EPYC 9755)."]}